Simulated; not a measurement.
{"formula": "WO3", "space_group": "Pm-3m", "property": "core-level binding energy in X-ray photoemission", "of": {"line": "O 1s"}, "method": {"name": "HSE06 without the valence electrons' spin–orbit coupling, with a core electron taken out of one atom in a supercell of 64 atoms, and the valence electrons relaxed (ΔSCF)", "program": "dft", "known_error": "In our tests without moments, this calculation in HSE06 missed 25 measured lines of B to Ti by 0.45 eV on average, mostly on the low side."}, "notes": ["The hole leaves the supercell charged. The DFT code adds 0.28 eV for its periodic images, with the electrons' permittivity of 7.8 that it gives in r²SCAN.", "Counted from the valence band's top, an energy tells as much of that top as of the atom's charge, and a spectrum that is counted from the Fermi level would lie higher.", "The energies are the calculation's own, with no measured line to set their scale. In the supercell, the DFT code's search for a lower state of the electrons was off. Satellites, vibrations and surfaces are left out.", "The remaining notes are on the crystal's structure and ground state.", "With spin–orbit coupling a gap in r²SCAN is usually too narrow, so it needn't be nearer the real one than the gap without."], "caution": "The crystal's structure or ground state is in some doubt; see the notes after the results.", "values": {"binding_energy_from_the_valence_band_top_eV": 526.65, "counted_from": "the valence band's top"}, "structure": {"cell": {"a": 3.796}, "sites": [["W", "1a", 0, 0, 0], ["O", "3d", 0.5, 0, 0]], "relaxed_in": "r²SCAN", "starting_structure": "a calculated one from the Materials Project"}, "ground_state": {"method": "r²SCAN", "program": "dft", "energy_above_hull_meV_per_atom": 45, "magnetic_order": "none"}, "notes_on_the_results": {"notes": ["The same calculation in plain r²SCAN gives 527.99 eV. Part of that difference is the core's own, and alike in all of the element's crystals.", "The remaining notes are on the crystal's structure and ground state.", "The crystal lies 45 meV per atom above another structure of this formula, a measured one (COD 2106293) in space group P-1.", "At its size, the gap in r²SCAN is typically 20 to 40% too narrow, by our tests, and can be under half the real one."]}, "run_times": {"this_property": ["HSE06 single point (4 atoms, 128 k-points): 5 s on 16 vCPUs (AMD EPYC).", "r²SCAN DFPT permittivity and Born charges with their ground state (4 atoms, 9×9×9 k-mesh, further k-points of its own for the field's response): 17 s on 4 vCPUs (AMD EPYC).", "pydefect, image-charge correction: 2 s on 4 vCPUs (AMD EPYC).", "HSE06 ΔSCF core-level binding energy from a ground state and a spin-polarised core-hole run (64 atoms, 2×2×2 k-mesh): 13 min on 16 vCPUs (AMD EPYC).", "r²SCAN single point (4 atoms, 128 k-points): 4 s on 4 vCPUs (AMD EPYC).", "r²SCAN ΔSCF core-level binding energy from a ground state and a spin-polarised core-hole run (64 atoms, 2×2×2 k-mesh): 44 s on 16 vCPUs (AMD EPYC).", "Together these used 3.8 vCPU-hours."]}}